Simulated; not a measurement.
{"formula": "CoTiF6", "space_group": "R-3", "property": "magnetic ordering temperature, exchange couplings and magnons", "method": {"name": "r²SCAN+U (U = 2.3 eV on Co and 1.4 eV on Ti) fit to collinear orders' energies, with a classical Monte Carlo", "program": "The DFT code and UppASD 6.0.2", "known_error": "On oxides and fluorides with a U it was mostly too low, and came within a quarter of the measured ordering temperature for 7 of 9 in our first test but only 1 of 11 in a second, where it gave 0.1 to 2 times the measured one, and it was far too high for a ferromagnetic iodide."}, "notes": ["The couplings are from the energies of collinear orders, with the relaxed crystal held. 18 runs were made, in cells of up to 32 atoms. The k-meshes have 24 to 60 points.", "The magnons are from linear spin-wave theory without anisotropy.", "The Curie–Weiss temperature is much rougher than an ordering temperature, and can have the wrong sign where couplings compete.", "A coupling's neighbours are the number of such pairs that an atom of its first site has, on average.", "With the same couplings, quantum spins S would have mean-field and Curie–Weiss temperatures (S + 1)/S times as large as these classical ones.", "With a U the couplings and magnons may still be too strong. Classical spins order too low, which can hide that in the temperature.", "The remaining notes are on the crystal's structure and ground state.", "In our tests on five chlorides and bromides, the gap in r²SCAN with a U was up to 1.5 eV too narrow. We have tested no fluoride, whose gap may be several eV too narrow.", "r²SCAN+U can choose the wrong magnetic order, or give one to a crystal that really has none."], "structure": {"cell": {"a": 5.193, "c": 13.442}, "sites": [["Co", "3a", 0, 0, 0], ["Ti", "3b", 0, 0, 0.5], ["F", "18f", 0.0161, 0.4011, 0.2472]], "relaxed_in": "r²SCAN+U (U = 2.3 eV on Co and 1.4 eV on Ti)", "starting_structure": "a calculated one, made by putting other elements into a structure from the Materials Project or the Crystallography Open Database and relaxing it with the learned potential PET-OMat"}, "values": {"neel_temperature_K": 3.7, "mean_field_temperature_K": 4.8, "curie_weiss_temperature_K": -5.9, "model_keeps_the_order": true, "magnon_bandwidth_meV": 0.93, "fastest_magnon_speed_km_per_s": 0.6, "mean_spins_with_what_they_induce_μB": {"Co": 3.0}, "chief_couplings": [{"pair": "Co–Co", "distance_Å": 5.19, "neighbours": 6, "spins": "67% opposed", "J_meV": -0.04}, {"pair": "Co–Co", "distance_Å": 5.39, "neighbours": 6, "spins": "33% opposed", "J_meV": -0.02}, {"pair": "Co–Co", "distance_Å": 7.49, "neighbours": 6, "spins": "opposed", "J_meV": -0.2}]}, "ground_state": {"method": "r²SCAN+U", "program": "dft", "energy_above_hull_meV_per_atom": 0, "magnetic_order": "antiferromagnetic"}, "notes_on_the_results": {"notes": ["They are fitted to E = −Σ J e·e over pairs of unit vectors, so a positive J favours parallel spins. There are 6 couplings, out to 9.1 Å, which take in those of longer bonds. Of the couplings, 3 are too small to tell from none, and taken as none. The fit misses the energies by 0.00 meV per spin, where those energies span 1.4 meV per spin.", "All of one atom's couplings add up to: Co +1.25 meV. In such a sum each counts as positive where it favours this order. In the model, parallel spins lie 1.4 meV per spin above this order, with the structure held.", "In the model this order is stable against every small turn, so no spiral, canting or other order lies lower."]}, "run_times": {"this_property": ["r²SCAN+U single point, 16 runs (spin-polarised): from 8 s (16 atoms, 48 k-points) to 23 s (32 atoms, 30 k-points) on 16 vCPUs (AMD EPYC), summing to 4.2 min.", "r²SCAN+U single point, 2 runs (16 atoms, 49 k-points, spin-polarised): 12 s each on 4 vCPUs (AMD EPYC).", "UppASD, classical Heisenberg Monte Carlo temperature scan with the model's ground state and spin waves (2 spins and 18 couplings per cell, supercells of some thousands of spins): 18 s on 16 vCPUs (Intel Xeon).", "Together these used 74 vCPU-minutes."]}}